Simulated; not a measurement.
{"formula": "C7H11N3O4", "space_group": "P2_1", "property": "effective masses", "method": {"name": "r²SCAN+rVV10 without spin–orbit coupling or phonons, as the bare bands' conductivity masses, averaged over each edge's carriers at 300 K", "program": "The DFT code and BoltzTraP2 26.3.1"}, "notes": ["A carrier's mass is the harmonic mean over directions.", "The distance to the next band is the least at one k-point, among the states within 0.1 eV of the edge.", "A density-of-states mass gives the effective density of states at 300 K, and can lie under the conductivity mass where a band isn't parabolic.", "Values are capped at 50 mₑ. A heavier mass is only rough, and the interpolation's noise can make it far too light.", "Coordinates of k are in the reciprocal axes of the conventional cell.", "The remaining notes are on the crystal's structure and ground state.", "In a crystal of molecules, the gap in r²SCAN+rVV10 was typically 35 to 45% narrower than by G₀W₀ in our tests."], "structure": {"cell": {"a": 4.472, "b": 9.732, "c": 10.308, "beta": 91.51}, "sites": [["C", "2a", 0.0619, 0, 0.2742], ["C", "2a", 0.0184, 0.6398, 0.7806], ["C", "2a", 0.1249, 0.6633, 0.0958], ["C", "2a", 0.2138, 0.6288, 0.902], ["C", "2a", 0.2474, 0.7574, 0.9879], ["C", "2a", 0.354, 0.6163, 0.1958], ["C", "2a", 0.4206, 0.172, 0.6015], ["H", "2a", 0.074, 0.2022, 0.8575], ["H", "2a", 0.1777, 0.9406, 0.2012], ["H", "2a", 0.184, 0.1971, 0.1957], ["H", "2a", 0.0861, 0.8373, 0.9614], ["H", "2a", 0.2095, 0.0092, 0.3597], ["H", "2a", 0.1393, 0.4443, 0.6988], ["H", "2a", 0.1939, 0.1673, 0.6373], ["H", "2a", 0.4476, 0.3924, 0.045], ["H", "2a", 0.4269, 0.5782, 0.8824], ["H", "2a", 0.4423, 0.2547, 0.5317], ["H", "2a", 0.4805, 0.074, 0.5586], ["O", "2a", 0.0569, 0.5569, 1.0036], ["O", "2a", 0.3694, 0.7043, 0.2944], ["O", "2a", 0.4681, 0.3123, 0.9888], ["O", "2a", 0.4949, 0.013, 0.8122], ["N", "2a", 0.0393, 0.4173, 0.4046], ["N", "2a", 0.0637, 0.8221, 0.6421], ["N", "2a", 0.193, 0.7209, 0.6855]], "relaxed_in": "r²SCAN+rVV10", "starting_structure": "a measured one from the Crystallography Open Database"}, "values": {"electron_mass_mₑ": 14, "electron_masses_by_direction_mₑ": {"along b": 9.1, "normal to the bc plane": 11, "along c": "over 50"}, "electron_density_of_states_mass_mₑ": 10, "effective_density_of_conduction_states_at_300_K_per_cm3": 8.2e+20, "conduction_bottom_at": "Γ", "distance_to_the_next_conduction_band_eV": 0.0, "hole_mass_mₑ": 6.4, "hole_masses_by_direction_mₑ": {"along a": 4.3, "along b": 4.3, "along c": "over 50"}, "hole_density_of_states_mass_mₑ": 6.1, "effective_density_of_valence_states_at_300_K_per_cm3": 3.8e+20, "valence_top_at": "zone-boundary point k = (0.5, 0, 0)", "distance_to_the_next_valence_band_eV": 0.0}, "ground_state": {"method": "r²SCAN+rVV10", "program": "dft", "energy_above_hull_meV_per_atom": 355, "magnetic_order": "none"}, "notes_on_the_results": {"notes": ["Electrons, whose edge lies at Γ: 9.05 mₑ along b, 10.8 normal to the bc plane and 77 along c, with a harmonic mean of 13.9. Their density-of-states mass, with all bands and valleys, is 10.2 mₑ. At the edge's own wavevector, the next band lies 0.11 eV higher. Among the states within 0.1 eV of the edge, that vertical distance falls to zero.", "Holes, whose edge lies at the zone-boundary point k = (0.5, 0, 0): 4.33 mₑ along a, 4.35 along b and 100 along c, with a harmonic mean of 6.37. Their density-of-states mass, with all bands and valleys, is 6.11 mₑ. At the edge's own wavevector, the next band lies 0.12 eV lower. Among the states within 0.1 eV of the edge, that vertical distance falls to zero.", "The remaining notes are on the crystal's structure and ground state.", "Its volume ends 8% smaller than in the measured structure from which it began. The calculation leaves out thermal and zero-point expansion."], "on_the_method": {"known_error": "We have no test on crystals of molecules or on bands as narrow as its electrons' and holes', whose masses depend strongly on the functional, and whose real carriers often hop as small polarons."}}, "run_times": {"this_property": ["r²SCAN+rVV10 single point with band energies, 6 runs (50 atoms, 20 k-points): from 7 s (bands at 2 k-points) to 64 s (bands at 320 k-points) on 16 vCPUs (AMD EPYC), summing to 3.6 min.", "BoltzTraP2, band interpolation and Boltzmann transport (50 atoms, 8 bands, 257 irreducible k-points): 3 s on 4 vCPUs (Intel Xeon).", "Together these used 58 vCPU-minutes."]}}